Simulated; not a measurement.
{"formula": "Co", "space_group": "P6_3/mmc", "property": "the elastic constants, and the bulk, shear and Young's moduli", "method": {"name": "small strains, starting from the crystal as relaxed in OFR2", "program": "VASP 6.6.1", "run_in": "OFR2", "as_run": ["VASP strained the relaxed crystal, in OFR2."], "in_general": "The cell is strained slightly along each independent direction, its atoms are relaxed, and the elastic constants are read from the stresses, in the ground state's own method and magnetic order. The moduli are Hill's means for a dense polycrystal at 0 K. They say how a perfect crystal gives at first, and nothing of when it yields or breaks. Our DFT code, VASP or ABINIT gives the forces and stresses, and our own scripts fit the constants to them. Outside our DFT code they also relax the atoms, and they correct VASP's stress for its cutoff."}, "notes": ["VASP strained the relaxed crystal, in OFR2."], "structure": {"cell": {"a": 2.458, "c": 3.976}, "sites": [["Co", "2c", "1/3", "2/3", 0.25]], "relaxed_in": "OFR2", "starting_structure": "a measured one from the Crystallography Open Database"}, "values": {"bulk_modulus_in_GPa": 245, "shear_modulus_in_GPa": 112, "Young's_modulus_in_GPa": 291}, "notes_on_the_results": {"notes": ["Elastic constants in GPa (atoms relaxed under strains of about 2%, x along a and y in the plane of a and b): C₁₁ = 399, C₁₂ = 205, C₁₃ = 134, C₃₃ = 458, C₄₄ = 106.", "A polycrystal, by Hill's mean: bulk modulus 245 GPa, shear modulus 112 GPa, Young's modulus 291 GPa, Poisson's ratio 0.30."]}, "run_times": {"this_calculation": ["The learned potential PET-OMat, finite-difference Hessian to precondition DFT's relaxation, 5 runs (2 atoms): 1 to 11 s each on 4 vCPUs (AMD EPYC), summing to 25 s.", "VASP, OFR2 relaxation in a fixed cell for the elastic constants, 5 runs (2 atoms, 22,869 k-points, spin-polarised): from 3.7 min (1 step) to 80 min (5 steps) on 32 vCPUs (AMD EPYC), summing to 2.6 h.", "Together these used 82 vCPU-hours."]}}